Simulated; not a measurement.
{"formula": "Rb2NpPuO6", "space_group": "Fm-3m", "property": "refractive index and optical absorption", "method": {"name": "r²SCAN by independent particles, moved to HSE06's gap, without excitons, local fields, phonons or spin–orbit coupling", "program": "dft", "known_error": "We have no test on magnets, and in our tests on 54 other crystals with direct gaps over 1.2 eV, it missed the refractive index measured below the gap by 3% on average."}, "notes": ["Spin–orbit coupling, which is left out, splits a partly filled f shell, and may change the gap and this spectrum markedly.", "The onsets share the error of HSE06's gap. We have no test on such magnets, and in our tests on four magnetic dioxides of actinides HSE06 missed the measured gap by 0.3 eV on average.", "The remaining notes are on the crystal's structure and ground state.", "A partly filled 5f shell has several states in r²SCAN, and a calculation can end in one that is up to 0.1 eV per atom above the lowest, with another gap and another ranking of the magnetic orders.", "The ground state's moments on neptunium and plutonium are the spins alone, without the orbital moments that spin–orbit coupling brings. The real moments on neptunium and plutonium, and their order, may be quite different, or they may vanish.", "r²SCAN puts the filled 5f levels of neptunium and plutonium too high and the empty ones too low, so the real gap may be much wider than r²SCAN's, as it was by 1.5 to 2 eV in our tests of three dioxides.", "With spin–orbit coupling a gap in r²SCAN is usually too narrow, so it needn't be nearer the real one than the gap without.", "r²SCAN can choose the wrong magnetic order, or give one to a crystal that really has none."], "caution": "Some of these results are doubtful; see the notes after them.", "values": {"refractive_index_at_long_wavelengths": 2.17, "electronic_permittivity": 4.69, "refractive_index_at_589_nm": 2.27, "abbe_number": 13, "onset_of_direct_absorption_at_1_per_μm_eV": 3.04, "onset_above_band_gap_eV": 0.29, "onset_of_direct_absorption_at_10_per_μm_eV": 3.58, "direct_absorption_at_589_nm_per_μm": 0, "efficiency_of_an_ideal_solar_cell_0.5_μm_thick_by_direct_absorption_percent": 3.8}, "structure": {"cell": {"a": 8.629}, "sites": [["Rb", "8c", 0.25, 0.25, 0.25], ["Np", "4a", 0, 0, 0], ["Pu", "4b", 0.5, 0.5, 0.5], ["O", "24e", 0.2411, 0, 0]], "relaxed_in": "r²SCAN", "starting_structure": "a calculated one from the Alexandria database"}, "ground_state": {"method": "r²SCAN", "program": "dft", "energy_above_hull_meV_per_atom": 58, "magnetic_order": "antiferromagnetic"}, "notes_on_the_results": {"notes": ["Every transition is moved up by 1.81 eV, which makes the least direct gap 2.98 eV, as in HSE06. The band gap in HSE06 is 2.75 eV, and without phonons nothing is absorbed between the two.", "The transition across r²SCAN's least direct gap is forbidden or nearly so: its Kane energy 2|p|²/m is under 0.01 eV. No transition at that point up to 3.0 eV higher has a mean Kane energy of 1 eV.", "Some polarisation reaches 1 per μm at 3.02 eV, and at 3.31 eV all of them do, a spread of 0.29 eV.", "Up to 10 eV, the mean ε₂, smoothed by 0.1 eV, has peaks of 3.6 at 4.1 eV, 3.9 at 5.1 eV and 6.1 at 7.2 eV.", "Sunlight (AM1.5G) offers 3.5 mA/cm² above the band gap of 2.75 eV, of which a film 500 nm thick on a mirror, with no reflection at its front, absorbs 1.7 by direct transitions. With only the radiative loss of a perfect absorber with that gap, a film's efficiency would be 3.8%. That is as uncertain as the absorption near the edge.", "The shift exceeds the gap that it corrects, so the strength of the absorption near the edge is uncertain. Where that absorption is strong, the index is uncertain too, even at long wavelengths. In a magnet one shift for all transitions is crude, and those within an ion's own shell, which colour many such crystals, are missing. Its magnetic order, with its orbitals, has less symmetry than the given structure, and so adds to any difference between polarisations. Domains, or warmth, would average that part out. With Np and Pu, spin–orbit coupling could lower the edge by anything from almost nothing to about 1.2 eV, and no value from this spectrum is corrected for that. If p, d or f levels of Np and Pu form a band edge, spin–orbit coupling mixes them, which can brighten a weak or forbidden transition, though not one that parity forbids, and can shrink the spread between polarisations. r²SCAN misplaces the f levels of Np and Pu, so the transitions from or to them are unreliable.", "The order of its spins splits polarisations that the given structure makes alike, so the spread of the onsets is unsure, and the birefringence may owe something to that order.", "The remaining notes are on the crystal's structure and ground state.", "A distortion to a lower symmetry strains the crystal by up to 0.4% and shifts atoms by up to 0.02 Å, which is averaged out in the structure that is given."]}, "run_times": {"this_property": ["HSE06 single point with band energies, 2 runs (20 atoms, 24 k-points, bands at 5 k-points, spin-polarised): 4.3 to 10 min each on 16 vCPUs.", "PBEsol+U single point, 2 runs (20 atoms, 8 k-points, spin-polarised): 30 to 32 s each on 4 vCPUs (Intel Xeon).", "PBEsol+U search for the lowest filling of the orbitals (20 atoms, 8 k-points, spin-polarised, light settings): 3.9 min on 4 vCPUs (Intel Xeon).", "r²SCAN single point with independent-particle optics, 2 runs (20 atoms, 108 k-points, spin-polarised): 3.3 min (1 k-point for the optics, 75 empty bands) and 32 min (114 empty bands, k·p interpolation between the k-points) on 16 vCPUs (Intel Xeon).", "Together these used 14 vCPU-hours."]}}